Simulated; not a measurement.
{"formula": "Sr2MnGaO5", "space_group": "Ima2", "property": "orbital make-up of the electronic states", "method": {"name": "r²SCAN+U (U = 1.7 eV on Mn), with Löwdin's projections of the states", "program": "our DFT code", "known_error": "In our tests on eleven compounds of Cr to Ni, VASP's U, which acts on other orbitals than our DFT code's, gave the d states 1 to 9 points more of the valence edge, in one made the lowest empty state another band's, and moved the d states' centre up by up to 0.4 eV and the anion's p down by up to 0.6 in the five where those were compared, while another choice of orbitals often changes a share by 10 to 60% of itself."}, "notes": ["Our DFT code projects the states on free atoms' orbitals, made orthogonal by Löwdin's method, and our own script averages over energy, so counts and shares are approximate.", "A shell's centre is the mean energy of the middle 80% of its filled states, over all its element's atoms, and its marks are the means around their 10% and 90% points. Its count includes its share of the bonds, so a formally empty shell has one too.", "What a shell has below the lowest energy that is counted, as in the 2s bands of N, O and F, is left out, so its count can be short.", "Energies are from the valence-band top, and states are counted down to −12 eV, or −17 for Ga 4s. A shell may have gaps between its marks, so its centre is a mean and needn't be a level. Weight in a distant band can pull a mark far out, and the centre too.", "The U lowers the filled states of the shell that it acts on and raises the empty ones, so these figures depend on its size.", "The shares of the highest filled and the lowest empty state are means over any states that are degenerate with them. Those within 0.3 eV can differ, since a flatter band nearby can outweigh that state.", "The rest of the states lies in shells that aren't named, such as most elements' outer s, or in no orbital, as between the atoms. Most metals' empty p shells aren't projected on, so their neighbours' counts and shares take in part of that weight.", "The empty d shell of Sr is projected on for the shares, and not for the counts.", "The d shell of Sr is wide enough to take in part of the neighbours' states, so its weight in the filled states can be too high.", "The remaining notes are on the crystal's structure and ground state.", "In our tests on oxides, the gap in r²SCAN with a U missed measured ones by 0.5 eV on average, and was about as often too wide as too narrow.", "r²SCAN+U can choose the wrong magnetic order, or give one to a crystal that really has none."], "caution": "The crystal's structure or ground state is in some doubt; see the notes after the results.", "values": {"filled_shells": {"Mn 3d": {"electrons_per_atom": 4.9, "centre_eV": -3.37, "lower_mark_eV": -5.1, "upper_mark_eV": -0.6}, "Ga 4s": {"electrons_per_atom": 0.5, "centre_eV": -5.32, "lower_mark_eV": -7.0, "upper_mark_eV": -3.4}, "Ga 4p": {"electrons_per_atom": 0.8, "centre_eV": -2.94, "lower_mark_eV": -4.2, "upper_mark_eV": -1.5}, "O 2p": {"electrons_per_atom": 5.2, "centre_eV": -2.03, "lower_mark_eV": -4.6, "upper_mark_eV": -0.6}}, "shares_within_0.3_eV_of_the_valence_band_top_percent": {"O 2p": 63, "Mn 3d": 29, "Ga 4p": 2, "Sr 4d": 1, "Ga 4s": 1, "the rest": 4}, "shares_within_0.3_eV_of_the_conduction_band_bottom_percent": {"Mn 3d": 77, "O 2p": 15, "Sr 4d": 1, "the rest": 8}, "shares_of_the_highest_filled_state_percent": {"O 2p": 64, "Mn 3d": 29, "Ga 4p": 1, "Sr 4d": 1, "the rest": 5}, "shares_of_the_lowest_empty_state_percent": {"Mn 3d": 82, "O 2p": 10, "Sr 4d": 1, "the rest": 8}}, "structure": {"cell": {"a": 16.329, "b": 5.498, "c": 5.355}, "sites": [["Sr", "8c", 0.1121, 0.0135, 0], ["Mn", "4a", 0, 0, 0.4973], ["Ga", "4b", 0.25, 0.5695, 0.04], ["O", "4b", 0.25, 0.6222, 0.3882], ["O", "8c", 0.0049, 0.7484, 0.2483], ["O", "8c", 0.1457, 0.0422, 0.4804]], "relaxed_in": "r²SCAN+U (U = 1.7 eV on Mn)", "starting_structure": "a calculated one from the Materials Project"}, "ground_state": {"method": "r²SCAN+U", "program": "our DFT code", "energy_above_hull_meV_per_atom": 0, "magnetic_order": "antiferromagnetic"}, "notes_on_the_results": {"notes": ["The remaining notes are on the crystal's structure and ground state.", "The crystal's relaxation began in space group C2 with 18 atoms in the primitive cell, and ended within 0.03 Å of the higher symmetry of space group Ima2.", "Against the structure on which the magnetic orders were first compared, the lowest one's relaxation strains the crystal by up to 2.2% and shifts atoms by up to 0.06 Å.", "The electrons with a U may settle in several states, and this is the lowest that a search found in this cell."]}, "run_times": {"this_property": ["Our DFT code, r²SCAN+U single point with density of states, 2 runs (18 atoms, 5×5×5 k-mesh, 11×11×11 k-mesh for the density of states, spin-polarised): 3.8 to 3.9 min each on 16 vCPUs (AMD EPYC).", "Of these, the runs added for the analysis of the shells (methods run: r²SCAN+U) used 63 vCPU-minutes.", "Of these, the runs added for the analysis of the band edges (methods run: r²SCAN+U) used 61 vCPU-minutes.", "A calculation may also rest on runs that weren't added for it."]}}